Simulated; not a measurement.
{"material": "amorphous SiO₂/largely crystalline HfO₂ with an oxide layer of 75% Ca and 25% La", "family": "dipole layers between amorphous silica and largely crystalline hafnia", "design": {"dopant": "La", "codopant": "Ca", "share": 75}, "added_cations_1e14_per_cm2": {"Ca": 5.44, "La": 1.81}, "method": "Learned potentials made this structure. NEP89 quenched the two films, and PET-MAD relaxed them, and then, with every mass set to 25 u, melted the middle of the stack at 5000 K, held it at 3200 K for 4.5 ps, cooled it to 1400 K in 9 ps and then to 100 K, and relaxed it. r²SCAN at 500 eV (PAW, Γ point, dipole correction) then relaxed it for up to 12 steps, towards 0.12 eV/Å. Atoms tagged 0 stayed where the potentials put them, and those tagged 2 moved as one body. The undoped stacks' and crystalline oxides' values were calculated beforehand in the DFT code, with the same PAW files. A threshold shift is the vacuum step of a blank, which is the same stack with a layer of HfO₂, less this stack's.", "check_against_measurements": "This method missed its check: for six elements, differences between mean shifts were 0.32 V off, where 0.25 was allowed and predicting no change gives 0.44. That supports a large change's direction, and not its size. The other quantities are unchecked. No measured shift was compared for Ca.", "limits": "There is no silicon channel, gate metal or fixed charge, and the layer was put at the interface by hand. The potentials have no explicit long-range electrostatics. PET-MAD's energies favour large dipoles more than r²SCAN's do, so it probably exaggerates differences between layers. The slab's free faces can set its gap. The melt's height is fixed by an assumed volume for each oxide, which the added thickness mostly repeats.", "note": "This is one small glass. Its step scatters from glass to glass by 0.6 to 1.2 V, depending on the layer, so only the mean of many is a prediction. A state's shares are as the DFT code divides it among the atoms, and another division would give other shares.", "zero_of_the_shifts": "The blank only adds HfO₂ to HfO₂, which should shift nothing, yet its vacuum step lies 0.26 ± 0.05 V from that of the stack with no layer, for an unknown cause. So the zero of these shifts is unsure by about that much, and those from the blank were mostly more negative than the measured ones.", "threshold_shift_of_all_cells_V": {"mean": -0.811, "standard_error": 0.077, "cells": 128, "mean_from_the_stack_with_no_layer": -0.547}, "r2SCAN": {"vacuum_step_hafnia_less_silica_eV": -1.533, "slab_gap_eV": 3.654, "highest_filled_state_shares": {"O": 0.94, "Si": 0.03, "Hf": 0.0, "Ca": 0.02, "La": 0.0}, "lowest_empty_state_shares": {"O": 0.39, "Si": 0.0, "Hf": 0.6, "Ca": 0.0, "La": 0.0}, "threshold_shift_V": -0.011, "largest_force_left_eV_per_angstrom": 0.056, "dopants": {"Ca": {"effective_coordination_number": 5.01, "oxygen_bond_angstrom": 2.358, "share_of_its_oxygens_on_Si": 0.42, "share_of_its_oxygens_on_Hf": 0.65}, "La": {"effective_coordination_number": 5.34, "oxygen_bond_angstrom": 2.468, "share_of_its_oxygens_on_Si": 0.42, "share_of_its_oxygens_on_Hf": 0.58}}, "Si_O_Si_bridges": 43, "oxygens_on_one_Si": 10, "O_O_bonds": 0}, "structure_from_the_learned_potentials": {"cell_angstrom": [10.5, 10.5, 29.0], "elements": "O Si Si Si O O O Si O O O O O O O Si O O Si Si O O Si O O Si O O Si O Si O Si O Si O O O Si O O O O O Si Si O O O Si O O O O Si O O Si O O O O O Si O Si O Si Si Si O O O O O Hf O Hf O O Hf Hf Hf Hf Hf O O O Hf O O O O Hf O Hf O O O O O O O O O O O O O Hf O Hf Hf O Hf Hf O O O O Hf Hf O O O Hf O O Hf O Hf Hf Hf O O O Hf O O O O Hf O O Ca O O La Ca O Ca Ca O O Ca Ca La O O O O", "tags": "11101010011010101100010010001110100001111110111101101010100001010011101011112111111121212122222122121222122212212221111121112221112222112212212111111111111111111", "positions_angstrom": [[1.563, 7.398, 14.074], [7.026, 8.695, 10.513], [2.15, 6.06, 13.492], [6.634, 8.382, 7.52], [5.223, 0.828, 11.549], [3.826, 2.789, 8.835], [10.096, 6.746, 11.056], [9.465, 2.589, 8.288], [0.504, 2.255, 7.824], [8.386, 6.296, 13.007], [1.098, 8.667, 10.152], [0.215, 10.23, 7.781], [7.667, 7.222, 10.516], [9.564, 5.928, 6.1], [8.13, 9.601, 11.314], [0.152, 10.073, 6.146], [10.188, 2.994, 12.249], [7.624, 2.342, 11.696], [8.408, 1.641, 5.851], [4.251, 2.934, 7.295], [5.741, 6.997, 7.522], [5.542, 8.749, 11.302], [5.97, 5.375, 7.443], [7.142, 5.053, 6.379], [6.115, 5.574, 11.557], [5.689, 0.572, 6.113], [8.088, 7.968, 6.976], [10.138, 7.206, 8.411], [1.385, 9.958, 11.043], [2.253, 2.315, 12.82], [5.571, 4.767, 10.307], [8.391, 1.663, 7.486], [2.624, 5.467, 10.582], [6.766, 9.087, 8.962], [2.854, 0.858, 6.158], [1.548, 0.157, 5.486], [4.211, 0.313, 5.443], [1.331, 0.774, 10.029], [0.462, 7.222, 9.775], [5.314, 3.251, 10.968], [2.753, 6.338, 11.969], [9.254, 8.649, 13.667], [1.883, 4.061, 11.012], [4.683, 4.481, 6.996], [8.578, 6.203, 11.4], [4.575, 9.888, 12.048], [4.592, 9.594, 13.604], [9.376, 2.354, 9.863], [3.076, 2.492, 6.234], [6.046, 2.224, 11.976], [1.703, 6.227, 9.527], [6.43, 4.784, 8.878], [8.612, 4.66, 10.921], [9.149, 4.119, 7.891], [8.307, 7.389, 14.236], [2.651, 0.53, 7.769], [3.498, 5.499, 14.227], [9.586, 7.378, 6.877], [9.504, 0.503, 5.452], [8.792, 3.213, 5.452], [6.974, 1.133, 5.262], [4.074, 5.315, 9.948], [6.045, 9.573, 6.607], [9.11, 9.892, 12.601], [5.433, 1.809, 7.149], [8.686, 4.574, 6.397], [2.977, 9.986, 11.518], [8.948, 3.119, 11.209], [1.239, 3.472, 12.434], [1.196, 0.878, 8.403], [8.426, 0.559, 13.446], [10.424, 8.464, 5.98], [8.551, 2.562, 20.173], [8.51, 2.535, 15.701], [1.465, 2.524, 20.176], [3.506, 5.046, 16.221], [10.234, 1.326, 21.923], [3.055, 3.612, 19.61], [6.758, 7.826, 14.379], [8.826, 4.792, 18.88], [5.109, 1.83, 17.684], [10.237, 3.595, 19.597], [10.257, 9.11, 19.552], [6.784, 9.274, 19.544], [6.734, 5.105, 23.311], [3.539, 5.261, 18.43], [4.986, 9.057, 23.676], [5.036, 2.979, 19.889], [4.986, 7.689, 22.205], [6.339, 5.501, 18.826], [3.23, 3.854, 21.725], [6.734, 6.573, 21.917], [10.238, 3.854, 21.728], [10.234, 5.103, 23.314], [3.232, 1.325, 21.92], [8.75, 1.167, 17.384], [4.981, 3.808, 23.676], [1.487, 9.054, 23.677], [1.106, 4.762, 13.466], [10.233, 6.573, 21.921], [1.091, 10.421, 18.91], [1.486, 3.807, 23.688], [1.483, 0.996, 23.738], [8.484, 1.0, 23.737], [1.564, 5.714, 16.608], [8.48, 6.252, 23.735], [6.741, 3.852, 21.728], [4.985, 0.998, 23.73], [4.554, 3.425, 16.476], [4.985, 2.439, 22.204], [6.742, 9.102, 21.722], [1.505, 1.198, 17.212], [1.484, 7.688, 22.202], [1.483, 6.25, 23.735], [8.485, 7.69, 22.203], [7.244, 1.417, 14.786], [6.51, 8.154, 17.865], [9.037, 6.94, 15.595], [10.307, 2.526, 17.862], [1.35, 7.873, 20.122], [10.234, 10.35, 23.308], [4.956, 6.836, 18.42], [8.532, 10.324, 18.944], [7.58, 0.003, 16.171], [3.236, 6.574, 21.921], [6.736, 10.354, 23.307], [10.236, 9.103, 21.721], [5.364, 0.044, 18.738], [7.023, 3.801, 19.532], [8.44, 7.972, 20.019], [1.483, 2.441, 22.212], [8.486, 2.443, 22.21], [3.233, 10.35, 23.307], [8.489, 3.808, 23.686], [10.303, 0.24, 16.491], [7.0, 2.433, 18.023], [3.233, 5.103, 23.312], [6.738, 1.325, 21.917], [3.162, 7.907, 18.095], [4.986, 6.25, 23.738], [8.488, 9.057, 23.678], [1.654, 6.646, 18.456], [3.233, 9.102, 21.72], [5.118, 8.019, 20.087], [3.202, 9.702, 19.533], [1.827, 2.762, 15.932], [5.805, 2.34, 13.554], [5.4, 9.115, 15.894], [3.473, 1.749, 14.679], [4.772, 6.585, 16.385], [8.33, 6.719, 17.904], [5.184, 6.812, 13.022], [0.185, 10.15, 12.131], [2.535, 10.413, 16.122], [3.287, 2.05, 10.648], [0.017, 3.976, 15.83], [0.56, 8.649, 15.677], [3.158, 1.967, 18.351], [1.293, 4.944, 19.484], [5.332, 0.991, 15.862], [10.483, 7.802, 17.938]]}, "structure_after_r2SCAN": {"cell_angstrom": [10.5, 10.5, 29.0], "elements": "O Si Si Si O O O Si O O O O O O O Si O O Si Si O O Si O O Si O O Si O Si O Si O Si O O O Si O O O O O Si Si O O O Si O O O O Si O O Si O O O O O Si O Si O Si Si Si O O O O O Hf O Hf O O Hf Hf Hf Hf Hf O O O Hf O O O O Hf O Hf O O O O O O O O O O O O O Hf O Hf Hf O Hf Hf O O O O Hf Hf O O O Hf O O Hf O Hf Hf Hf O O O Hf O O O O Hf O O Ca O O La Ca O Ca Ca O O Ca Ca La O O O O", "tags": "11101010011010101100010010001110100001111110111101101010100001010011101011112111111121212122222122121222122212212221111121112221112222112212212111111111111111111", "positions_angstrom": [[1.84, 7.409, 14.051], [7.114, 8.662, 10.493], [2.315, 6.04, 13.428], [6.634, 8.382, 7.52], [5.344, 0.813, 11.548], [3.826, 2.789, 8.835], [10.181, 6.826, 11.044], [9.465, 2.589, 8.288], [0.504, 2.255, 7.824], [8.452, 6.335, 12.969], [1.268, 8.633, 10.05], [0.215, 10.23, 7.781], [7.716, 7.171, 10.461], [9.564, 5.928, 6.1], [8.274, 9.529, 11.267], [0.152, 10.073, 6.146], [10.287, 2.992, 12.239], [7.715, 2.395, 11.72], [8.408, 1.641, 5.851], [4.251, 2.934, 7.295], [5.741, 6.997, 7.522], [5.674, 8.727, 11.331], [5.97, 5.375, 7.443], [7.142, 5.053, 6.379], [6.142, 5.533, 11.576], [5.689, 0.572, 6.113], [8.088, 7.968, 6.976], [10.138, 7.206, 8.411], [1.528, 9.91, 10.973], [2.351, 2.311, 12.835], [5.595, 4.76, 10.311], [8.391, 1.663, 7.486], [2.662, 5.43, 10.525], [6.766, 9.087, 8.962], [2.854, 0.858, 6.158], [1.548, 0.157, 5.486], [4.211, 0.313, 5.443], [1.399, 0.758, 10.017], [0.54, 7.216, 9.726], [5.373, 3.221, 10.931], [2.777, 6.327, 11.883], [9.469, 8.652, 13.627], [1.956, 4.018, 10.99], [4.683, 4.481, 6.996], [8.687, 6.228, 11.365], [4.699, 9.866, 12.035], [4.694, 9.616, 13.599], [9.411, 2.345, 9.861], [3.076, 2.492, 6.234], [6.135, 2.233, 11.95], [1.705, 6.14, 9.46], [6.43, 4.784, 8.878], [8.742, 4.684, 10.909], [9.149, 4.119, 7.891], [8.532, 7.41, 14.22], [2.651, 0.53, 7.769], [3.658, 5.404, 14.112], [9.586, 7.378, 6.877], [9.504, 0.503, 5.452], [8.792, 3.213, 5.452], [6.974, 1.133, 5.262], [4.114, 5.299, 9.906], [6.045, 9.573, 6.607], [9.274, 9.86, 12.532], [5.433, 1.809, 7.149], [8.686, 4.574, 6.397], [3.115, 9.969, 11.456], [9.045, 3.138, 11.208], [1.337, 3.462, 12.428], [1.196, 0.878, 8.403], [8.616, 0.565, 13.337], [10.424, 8.464, 5.98], [8.95, 2.674, 20.037], [8.796, 2.642, 15.559], [1.83, 2.628, 20.029], [3.71, 4.979, 16.121], [10.623, 1.434, 21.781], [3.425, 3.706, 19.489], [7.016, 7.91, 14.441], [9.202, 4.895, 18.736], [5.48, 1.925, 17.61], [10.619, 3.726, 19.468], [10.609, 9.229, 19.418], [7.136, 9.316, 19.389], [7.123, 5.212, 23.17], [3.865, 5.357, 18.312], [5.374, 9.164, 23.534], [5.418, 3.078, 19.755], [5.374, 7.796, 22.064], [6.713, 5.57, 18.642], [3.618, 3.962, 21.584], [7.122, 6.68, 21.775], [10.626, 3.962, 21.587], [10.622, 5.211, 23.172], [3.62, 1.433, 21.778], [9.081, 1.28, 17.259], [5.37, 3.915, 23.534], [1.875, 9.161, 23.536], [1.219, 4.774, 13.445], [10.622, 6.681, 21.779], [1.44, 10.552, 18.77], [1.874, 3.914, 23.546], [1.872, 1.104, 23.596], [8.872, 1.108, 23.595], [1.829, 5.821, 16.538], [8.869, 6.359, 23.593], [7.13, 3.96, 21.586], [5.374, 1.106, 23.588], [4.959, 3.516, 16.448], [5.373, 2.546, 22.063], [7.13, 9.21, 21.58], [1.843, 1.358, 17.135], [1.872, 7.796, 22.061], [1.871, 6.358, 23.593], [8.873, 7.798, 22.062], [7.514, 1.507, 14.69], [6.862, 8.217, 17.694], [9.34, 6.882, 15.502], [10.657, 2.664, 17.712], [1.739, 8.011, 19.976], [10.622, 10.458, 23.167], [5.322, 6.874, 18.198], [8.889, 10.406, 18.803], [7.899, 0.139, 16.078], [3.624, 6.682, 21.779], [7.125, 10.461, 23.166], [10.625, 9.21, 21.58], [5.723, 0.085, 18.596], [7.407, 3.901, 19.404], [8.821, 8.062, 19.875], [1.872, 2.549, 22.07], [8.874, 2.55, 22.068], [3.622, 10.457, 23.165], [8.878, 3.916, 23.545], [10.657, 0.404, 16.353], [7.38, 2.514, 17.932], [3.621, 5.21, 23.17], [7.126, 1.432, 21.776], [3.549, 8.033, 17.904], [5.374, 6.358, 23.596], [8.876, 9.164, 23.537], [2.033, 6.764, 18.338], [3.622, 9.209, 21.579], [5.499, 8.044, 19.925], [3.562, 9.78, 19.39], [2.282, 3.057, 15.947], [5.923, 2.365, 13.53], [5.562, 9.23, 15.859], [3.77, 1.817, 14.588], [5.008, 6.574, 16.183], [8.698, 6.808, 17.766], [5.478, 6.686, 13.243], [0.346, 10.09, 12.07], [2.838, 10.585, 15.999], [3.37, 2.0, 10.651], [0.273, 4.166, 15.772], [0.88, 8.781, 15.568], [3.531, 2.016, 18.27], [1.672, 5.073, 19.401], [5.631, 1.067, 15.791], [10.852, 7.938, 17.805]]}, "run_times": ["melt and quench of 2 cells with the learned potential PET-MAD, 64 runs (161 atoms): 1,942 to 5,912 s each on 4 vCPUs (AMD EPYC, Intel Xeon).", "r²SCAN relaxation, 128 runs (161 atoms): 113 to 760 s each on 16 vCPUs (AMD EPYC, Intel Xeon).", "HSE06 single point, 4 runs (161 atoms): 579 to 783 s each on 16 vCPUs (AMD EPYC, Intel Xeon)."]}